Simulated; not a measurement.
{"formula": "EuSi6ON8", "space_group": "Imm2", "property": "band gap", "method": {"name": "HSE06, without phonons or spin–orbit coupling", "program": "our DFT code", "known_error": "In our tests on three rock-salt chalcogenides of divalent europium, HSE06's gap was 1 to 1.5 eV narrower than the measured one, and we have no test on its other compounds."}, "notes": ["The least direct gap is taken within one spin.", "With divalent europium this gap depends on the code: VASP's is usually about 0.3 eV narrower than our DFT code's.", "HSE06's band edges were sought on its k-mesh, at points where the ground state's bands lie at or near their edges, and where its own levels pointed to a narrower gap. So a place that symmetry doesn't fix is usually taken from those bands, and is only rough.", "HSE06 with spin–orbit coupling isn't set up here for magnets.", "Coordinates of k are in the reciprocal axes of the conventional cell.", "The remaining notes are on the crystal's structure and ground state.", "r²SCAN can make the volume of a compound of divalent Eu 5% too small.", "r²SCAN puts europium's filled 4f states too high, so the real gap may be much wider than r²SCAN's.", "r²SCAN can choose the wrong magnetic order, or give one to a crystal that really has none."], "caution": "The crystal's structure or ground state is in some doubt; see the notes after the results.", "structure": {"cell": {"a": 8.16, "b": 9.64, "c": 4.838}, "sites": [["Eu", "2a", 0, 0, 0], ["Si", "4d", 0, 0.3377, 0.3807], ["Si", "8e", 0.1945, 0.3392, 0.8841], ["O", "2b", 0, 0.5, 0.2975], ["N", "4c", 0.2302, 0, 0.3493], ["N", "4d", 0, 0.31, 0.7302], ["N", "8e", 0.1724, 0.275, 0.2205]], "relaxed_in": "r²SCAN", "starting_structure": "a guess, made by putting other elements into another crystal's structure, and relaxing or resizing it with learned potentials"}, "values": {"band_gap_eV": 3.68, "gap_type": "indirect, but nearly direct", "valence_top_at": "near k = (0.58, 0, 0)", "conduction_bottom_at": "Γ", "least_direct_gap_eV": 3.7, "least_direct_gap_at": "Γ", "band_gap_with_spin_orbit_eV": null}, "ground_state": {"method": "r²SCAN", "program": "our DFT code", "energy_above_hull_meV_per_atom": 29, "band_gap_eV": 1.57, "magnetic_order": "ferromagnetic", "kind_of_order_is_decided_in_this_method": false}, "notes_on_the_results": {"notes": ["Both edges belong to the majority spin.", "The remaining notes are on the crystal's structure and ground state.", "The magnetic order is undecided, since the lowest states are too close to rank with confidence.", "The gap depends on the order: in r²SCAN and on the same k-points, another state, with opposed spins and no net moment, has a gap that is 0.13 eV wider."]}, "run_times": {"this_property": ["Our DFT code, HSE06 single point with band energies (16 atoms, 45 k-points, bands at 6 k-points, spin-polarised): 56 s on 16 vCPUs (Intel Xeon)."]}}